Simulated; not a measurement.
{"formula": "C3H10BF4N", "space_group": "P2_1/m", "property": "effective masses", "method": {"name": "r²SCAN+rVV10 without spin–orbit coupling or phonons, as the bare bands' conductivity masses, averaged over each edge's carriers at 300 K", "program": "The DFT code and BoltzTraP2 26.3.1"}, "notes": ["A carrier's mass is the harmonic mean over directions.", "The distance to the next band is the least at one k-point, among the states within 0.1 eV of the edge.", "A density-of-states mass gives the effective density of states at 300 K, and can lie under the conductivity mass where a band isn't parabolic.", "Values are capped at 50 mₑ. A heavier mass is only rough, and the interpolation's noise can make it far too light.", "Coordinates of k are in the reciprocal axes of the conventional cell.", "The remaining notes are on the crystal's structure and ground state.", "In a crystal of molecules, the gap in r²SCAN+rVV10 was typically 35 to 45% narrower than by G₀W₀ in our tests."], "caution": "Some of these results are doubtful; see the notes after them.", "structure": {"cell": {"a": 5.297, "b": 8.326, "c": 7.336, "beta": 104.1}, "sites": [["C", "2e", 0.1861, 0.25, 0.0791], ["C", "4f", 0.0682, 0.6024, 0.7372], ["H", "2e", 0.0203, 0.25, 0.9578], ["H", "2e", 0.244, 0.25, 0.3655], ["H", "4f", 0.0579, -0.0014, 0.2684], ["H", "4f", 0.1427, 0.6095, 0.612], ["H", "4f", 0.2278, 0.5975, 0.8626], ["H", "4f", 0.3026, 0.1426, 0.0794], ["B", "2e", 0.4773, 0.25, 0.7074], ["N", "2e", 0.0859, 0.25, 0.2518], ["F", "2e", 0.2049, 0.25, 0.6624], ["F", "2e", 0.5578, 0.25, 0.5368], ["F", "4f", 0.4268, 0.6128, 0.189]], "relaxed_in": "r²SCAN+rVV10", "starting_structure": "a measured one from the Crystallography Open Database"}, "values": {"electron_mass_mₑ": 1.1, "electron_masses_by_direction_mₑ": {"along b": 0.91, "at 6° from [101]": 0.94, "at 21° from a": 1.6}, "electron_density_of_states_mass_mₑ": 1.1, "effective_density_of_conduction_states_at_300_K_per_cm3": 2.8e+19, "conduction_bottom_at": "Γ", "distance_to_the_next_conduction_band_eV": 0.88, "hole_mass_mₑ": 22, "hole_masses_by_direction_mₑ": {"along b": 16, "at 3° from a": 18, "at 3° from the normal to the ab plane": "over 50"}, "hole_density_of_states_mass_mₑ": 13, "effective_density_of_valence_states_at_300_K_per_cm3": 1.2e+21, "valence_top_at": "zone-boundary point k = (0, 0, 0.5)", "distance_to_the_next_valence_band_eV": 0.0}, "ground_state": {"method": "r²SCAN+rVV10", "program": "dft", "energy_above_hull_meV_per_atom": 76, "magnetic_order": "none"}, "notes_on_the_results": {"notes": ["Holes, whose edge lies at the zone-boundary point k = (0, 0, 0.5): 16.2 mₑ along b, 17.9 at 3° from a and 60 at 3° from the normal to the ab plane, with a harmonic mean of 22.4. Their density-of-states mass, with all bands and valleys, is 13.3 mₑ. At the edge's own wavevector, the next band lies 0.07 eV lower. Among the states within 0.1 eV of the edge, that vertical distance falls to zero.", "The remaining notes are on the crystal's structure and ground state.", "Its volume ends 6% smaller than in the measured structure from which it began. The calculation leaves out thermal and zero-point expansion."], "on_the_method": {"known_error": "We have no test on crystals of molecules or on bands as narrow as its holes', whose masses depend strongly on the functional, and whose real carriers often hop as small polarons."}}, "run_times": {"this_property": ["r²SCAN+rVV10 single point with band energies, 5 runs (38 atoms, 36 k-points): from 6 s (bands at 58 k-points) to 24 s (bands at 320 k-points) on 16 vCPUs (AMD EPYC), summing to 74 s.", "BoltzTraP2, band interpolation and Boltzmann transport (38 atoms, 9 bands, 405 irreducible k-points): 4 s on 4 vCPUs (AMD EPYC).", "Together these used 20 vCPU-minutes."]}}